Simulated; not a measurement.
{"formula": "Li5AuO4", "space_group": "C2/m", "property": "elastic stiffness", "method": {"name": "r²SCAN, from the stresses under strains of about 1% with the atoms relaxed, at 0 K", "program": "dft", "known_error": "In our tests of r²SCAN on semiconductors and insulators without moments, the bulk modulus was typically 6% from the measured one (167 crystals), and the shear modulus 4%, mostly too high (57)."}, "notes": ["The constants are the independent ones, in Voigt's notation, with x along a and y in the plane of a and b.", "The first three moduli are a polycrystal's, as Hill's means of Reuss's and Voigt's bounds, and they give the sound speeds and the Debye temperature. The hydrostatic bulk modulus is a single crystal's, in the limit of zero pressure. The minimum conductivity is Cahill's estimate of what vibrations alone would carry in the same solid fully disordered, at high temperature, and isn't the crystal's.", "An elastically stable crystal can still have unstable vibrations.", "The values leave out spin–orbit coupling.", "The remaining notes are on the crystal's structure and ground state.", "In our tests on compounds of Rh, Ir, Pd, Pt or Au with oxygen or a halogen, the gap in r²SCAN was typically 30 to 50% narrower than HSE06's, which may itself be too wide."], "values": {"bulk_modulus_GPa": 85.7, "shear_modulus_GPa": 45.8, "young_modulus_GPa": 117, "poisson_ratio": 0.27, "elastically_stable": true, "elastic_constants_GPa": {"C11": 132, "C12": 54.3, "C13": 59.4, "C22": 171, "C23": 56.9, "C33": 150, "C44": 54.2, "C55": 71.9, "C66": 39.6, "C15": 14.9, "C25": 6.5, "C35": 29.1, "C46": 27.0}, "density_g_per_cm3": 4.85, "hydrostatic_bulk_modulus_GPa": 83.2, "bulk_modulus_bounds_GPa": [83.2, 88.2], "shear_modulus_bounds_GPa": [39.7, 52.0], "universal_anisotropy_index": 1.6, "bulk_over_shear_modulus": 1.87, "young_moduli_along_x_y_z_GPa": [101, 140, 109], "linear_compressibilities_along_x_y_z_per_TPa": [4.79, 3.04, 4.19], "longitudinal_sound_speed_km_per_s": 5.5, "transverse_sound_speed_km_per_s": 3.08, "mean_sound_speed_km_per_s": 3.42, "debye_temperature_K": 471, "minimum_lattice_thermal_conductivity_W_per_m_K": 1.4}, "structure": {"cell": {"a": 4.69, "b": 9.443, "c": 4.686, "beta": 102.51}, "sites": [["Li", "2a", 0, 0, 0], ["Li", "4g", 0, 0.2806, 0], ["Li", "4h", 0, 0.2092, 0.5], ["Au", "2d", 0, 0.5, 0.5], ["O", "8j", 0.2442, 0.3526, 0.7498]], "relaxed_in": "r²SCAN", "starting_structure": "a calculated one from the Materials Project"}, "ground_state": {"method": "r²SCAN", "program": "dft", "energy_above_hull_meV_per_atom": 0, "magnetic_order": "none"}, "run_times": {"this_property": ["r²SCAN relaxation in a fixed cell for the elastic constants, 9 runs (10 atoms, 192 k-points): from 5 s (1 step) to 16 s (4 steps) on 16 vCPUs (Intel Xeon), summing to 80 s."]}}